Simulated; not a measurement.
{"material": "PbHf₀.₇₅Ti₀.₂₅O₃/PbHfO₃ on La₀.₅Y₀.₅ScO₃(001)", "family": "junctions of perovskite oxides", "design": {"substrate": "La0.5Y0.5ScO3", "face": "001", "first": "PbHf0.75Ti0.25O3", "second": "PbHfO3"}, "junction": "PbHf₀.₇₅Ti₀.₂₅O₃/PbHfO₃ on La₀.₅Y₀.₅ScO₃(001)", "structure": "perovskite", "substrate": "La₀.₅Y₀.₅ScO₃", "face": "(001)", "method": {"program": "dft", "version": "0.2.0 for most permittivities and relaxations of superlattices", "settings": "PAW at 520 eV. Each layer is relaxed in r²SCAN as a strained bulk crystal. Its band edges are those of a dielectric-dependent hybrid, which is PBE0 with its share of exact exchange set once to the inverse of the layer's electronic permittivity in r²SCAN. r²SCAN adds the shifts from a finer k-mesh and from spin–orbit coupling. The potentials at the atoms of an r²SCAN superlattice line up the two layers, whose middles are held while the interfaces relax, and the barriers are the mean of its two interfaces'."}, "check_against_measurements": {"summary": "The barrier for holes was compared with five measured junctions (Schafranek et al., 2011; Treske et al., 2015; Baniecki et al., 2017; Kim et al., 2019; Hoffmann et al., 2026), which are too few for a verdict. Two of the five are photoemission values that their authors think 0.3 and 0.4 eV too small, and two more junctions were left out since laboratories disagree. Its mean error was 0.58 eV in a value, more than the measured values' mean size of 0.34 eV, and 0.43 eV in a change between two junctions, which beats predicting no change (0.73 eV) only through one of the five. Two barriers calculated as 1.1 eV were measured as 0.16 and 0.30 eV, and one calculated as −0.54 eV as 0.15 eV. HSE06, which hadn't been chosen beforehand, did better on the same five, with 0.37 eV in a value and 0.16 eV in a change. The barrier for electrons did worse than predicting no change, with a mean error of 1.2 eV on six junctions, whose values were derived from valence offsets and gaps, or from tunnelling fits that their authors call underestimates (Kim et al., 2017 and 2019; Cho et al., 2021). Alloys and the gaps are unchecked.", "properties": {"barrier for holes": {"bar": "missed, with too few cases, an error in a change of 0.43 eV, against a bar of 0.35 and 0.73 for predicting no change, and an error in a value of 0.58 eV, against a bar of 0.17", "least_change_taken_as_resolved": "0.75 eV"}}, "failed": {"barrier for electrons": "an error in a change of 0.83 eV, against a bar of 0.13 and 0.27 for predicting no change"}}, "warnings": "An alloy is one small ordered cell, the interfaces are undoped, and the atoms don't vibrate. Whether a layer could be grown, or would relax its strain, separate or take another structure, is untested. Each bulk layer keeps a centre of inversion, so a ferroelectric is calculated unpolarised. The superlattice's free planes can polarise. In five junctions with a titanate, barring their moves in the plane changed the r²SCAN line-up by up to 0.05 eV. Relaxed in the DFT code's r²SCAN, eleven alloys' lattice constants lay from 0.1% below to 0.8% above the interpolated ones, so an alloy's strains can be out by that much. Two B cations in equal amounts are in rock-salt order, whose gap may be far from a random alloy's. The layers share an AO plane at one interface and a BO₂ plane at the other, and the barriers are the mean of the two. Those planes leave no charge even where the cations' valences differ, so any electron gas is left out.", "definitions": "The barrier for electrons is the second layer's conduction edge less the first's, and that for holes is the first's valence edge less the second's. Of the four methods, the last is the result, and the only one that the check against measurements speaks of. The substrate only sets the lattice in the plane. Strain is positive under tension, against a lattice that in an alloy is interpolated linearly between calculated ones.", "barriers_from_the_first_layer_into_the_second_eV": {"r²SCAN": {"electrons": 0.031, "holes": 0.092}, "HSE06": {"electrons": -0.047, "holes": 0.09}, "dielectric-dependent hybrid": {"electrons": -0.016, "holes": 0.136}, "that hybrid with spin–orbit coupling": {"electrons": -0.081, "holes": 0.132}}, "calculated_alignment": "between straddling and staggered, as one barrier is under 0.1 eV", "layers": [{"material": "PbHf₀.₇₅Ti₀.₂₅O₃", "is_an_ordered_model_of_an_alloy": true, "strains_along_the_cell_vectors_in_the_plane_percent": [-1.7, -1.7], "principal_strains_in_the_plane_percent": [-1.7, -1.7], "strain_along_the_growth_percent": 1.79, "mean_bonds_A": {"Hf–O": 2.074, "Ti–O": 1.978}, "mean_B_O_B_angles_degrees": {"in the plane": 160.6, "across the plane": 167.2}, "electronic_permittivity_r2scan": 6.2, "share_of_exact_exchange": 0.161, "orbitals_of_the_edges_r2scan": {"valence": {"O 2p": 0.754, "Pb 6s": 0.238}, "conduction": {"O 2p": 0.017, "Hf 5d": 0.194, "Ti 3d": 0.762, "Pb 6p": 0.024}}, "gap_eV": {"r²SCAN": 2.591, "HSE06": 3.208, "dielectric-dependent hybrid": 3.277, "that hybrid with spin–orbit coupling": 3.008}, "structure_before_relaxing_A": {"symbols": ["O", "O", "O", "O", "O", "O", "O", "O", "O", "O", "O", "O", "Hf", "Hf", "Hf", "Ti", "Pb", "Pb", "Pb", "Pb"], "cell": [[5.653, 0.0, 0.0], [0.0, 5.653, 0.0], [0.0, 0.0, 8.218315]], "positions": [[1.271925, 1.554575, -0.205436], [4.098425, 1.271925, 0.205436], [1.554575, 4.381075, -0.205436], [4.381075, 4.098425, 0.205436], [0.28268, 0.0, 2.054579], [2.54382, 2.8265, 2.054579], [1.271925, 1.554575, 4.314594], [4.098425, 1.271925, 3.903721], [1.554575, 4.381075, 4.314594], [4.381075, 4.098425, 3.903721], [-0.28268, 0.0, 6.163736], [3.10918, 2.8265, 6.163736], [0.0, 0.0, 0.0], [2.8265, 2.8265, 0.0], [0.0, 0.0, 4.109158], [2.8265, 2.8265, 4.109158], [2.8265, 0.0, 2.054579], [0.0, 2.8265, 2.054579], [2.8265, 0.0, 6.163736], [0.0, 2.8265, 6.163736]]}, "structure_after_relaxing_A": {"symbols": ["O", "O", "O", "O", "O", "O", "O", "O", "O", "O", "O", "O", "Hf", "Hf", "Hf", "Ti", "Pb", "Pb", "Pb", "Pb"], "cell": [[5.653, 0.0, 0.0], [0.0, 5.653, 0.0], [-0.045338, -0.015475, 8.279501]], "positions": [[1.029395, 1.737742, 8.28702], [3.912241, 1.087241, 0.184497], [1.69542, 4.550284, 8.095003], [4.578267, 3.899783, -0.007519], [0.150115, -0.172803, 2.073173], [2.652647, 2.987013, 2.116374], [1.54693, 1.334264, 4.127157], [4.277208, 1.551379, 3.951743], [1.330454, 4.086146, 4.327758], [4.060732, 4.303261, 4.152343], [5.457547, 0.157327, 6.206328], [2.955015, 2.650512, 6.163126], [0.0, -0.0, -0.0], [2.8265, 2.8265, 0.0], [-0.022669, -0.007738, 4.13975], [2.803831, 2.818762, 4.13975], [2.789307, -0.050122, 2.149827], [0.054598, 2.851046, 2.101079], [2.818354, 0.034646, 6.129673], [-0.099937, 2.786479, 6.178422]]}}, {"material": "PbHfO₃", "is_an_ordered_model_of_an_alloy": false, "strains_along_the_cell_vectors_in_the_plane_percent": [-2.77, -2.77], "principal_strains_in_the_plane_percent": [-2.77, -2.77], "strain_along_the_growth_percent": 2.71, "mean_bonds_A": {"Hf–O": 2.073}, "mean_B_O_B_angles_degrees": {"in the plane": 154.4, "across the plane": 170.1}, "electronic_permittivity_r2scan": 5.85, "share_of_exact_exchange": 0.171, "orbitals_of_the_edges_r2scan": {"valence": {"O 2p": 0.754, "Pb 6s": 0.239}, "conduction": {"O 2s": 0.148, "O 2p": 0.049, "Hf 5s": 0.01, "Hf 5d": 0.044, "Pb 6p": 0.746}}, "gap_eV": {"r²SCAN": 2.714, "HSE06": 3.252, "dielectric-dependent hybrid": 3.397, "that hybrid with spin–orbit coupling": 3.059}, "structure_before_relaxing_A": {"symbols": ["O", "O", "O", "O", "O", "O", "O", "O", "O", "O", "O", "O", "Hf", "Hf", "Hf", "Hf", "Pb", "Pb", "Pb", "Pb"], "cell": [[5.653, 0.0, 0.0], [0.0, 5.653, 0.0], [0.0, 0.0, 8.36171]], "positions": [[1.271925, 1.554575, -0.209049], [4.098425, 1.271925, 0.209049], [1.554575, 4.381075, -0.209049], [4.381075, 4.098425, 0.209049], [0.282642, 0.0, 2.090427], [2.543858, 2.8265, 2.090427], [1.554575, 1.271925, 4.389904], [4.381075, 1.554575, 3.971806], [1.271925, 4.098425, 4.389904], [4.098425, 4.381075, 3.971806], [-0.282642, 0.0, 6.271282], [3.109142, 2.8265, 6.271282], [0.0, 0.0, 0.0], [2.8265, 2.8265, 0.0], [0.0, 0.0, 4.180855], [2.8265, 2.8265, 4.180855], [2.8265, 0.0, 2.090427], [0.0, 2.8265, 2.090427], [2.8265, 0.0, 6.271282], [0.0, 2.8265, 6.271282]]}, "structure_after_relaxing_A": {"symbols": ["O", "O", "O", "O", "O", "O", "O", "O", "O", "O", "O", "O", "Hf", "Hf", "Hf", "Hf", "Pb", "Pb", "Pb", "Pb"], "cell": [[5.653, 0.0, 0.0], [0.0, 5.653, 0.0], [0.0, -0.048288, 8.444592]], "positions": [[1.098659, 1.679027, 8.348622], [3.925159, 1.099185, 0.095971], [1.727841, 4.505527, 8.348622], [4.554341, 3.925685, 0.095971], [0.182634, -0.012072, 2.111148], [2.643866, 2.814428, 2.111148], [1.727841, 1.075041, 4.318267], [4.554341, 1.703171, 4.126325], [1.098659, 3.901541, 4.318267], [3.925159, 4.529671, 4.126325], [5.470366, -0.036216, 6.333444], [3.009134, 2.790284, 6.333444], [0.0, -0.0, -0.0], [2.8265, 2.8265, 0.0], [0.0, -0.024144, 4.222296], [2.8265, 2.802356, 4.222296], [2.769809, -0.012072, 2.111148], [0.056691, 2.814428, 2.111148], [2.883191, -0.036216, 6.333444], [-0.056691, 2.790284, 6.333444]]}}], "superlattice": {"thicknesses_A": {"PbHf₀.₇₅Ti₀.₂₅O₃": 22.8, "PbHfO₃": 27.4}, "atoms_held": [1, 3, 6, 8, 11, 14, 17, 20, 23, 26, 29, 31, 34, 36, 39, 42, 45, 48, 51, 53, 56, 59, 63, 66, 70, 73, 76, 79, 82, 85, 89, 92, 95, 98, 102, 105, 108, 111, 115, 118], "structure_before_relaxing_A": {"symbols": ["O", "O", "O", "O", "O", "O", "O", "O", "O", "O", "O", "O", "O", "O", "O", "O", "O", "O", "O", "O", "O", "O", "O", "O", "O", "O", "O", "O", "O", "O", "O", "O", "O", "Hf", "Hf", "Hf", "Hf", "Hf", "Hf", "Hf", "Hf", "Ti", "Ti", "Ti", "Pb", "Pb", "Pb", "Pb", "Pb", "Pb", "Pb", "Pb", "Pb", "Pb", "Pb", "O", "O", "O", "O", "O", "O", "O", "O", "O", "O", "O", "O", "O", "O", "O", "O", "O", "O", "O", "O", "O", "O", "O", "O", "O", "O", "O", "O", "O", "O", "O", "O", "O", "O", "O", "O", "O", "O", "O", "Hf", "Hf", "Hf", "Hf", "Hf", "Hf", "Hf", "Hf", "Hf", "Hf", "Hf", "Hf", "Hf", "Pb", "Pb", "Pb", "Pb", "Pb", "Pb", "Pb", "Pb", "Pb", "Pb", "Pb", "Pb", "Pb"], "cell": [[5.653, 0.0, 0.0], [0.0, 5.653, 0.0], [-0.12468, -0.199492, 50.213552]], "positions": [[1.074733, 1.753217, 0.007519], [1.029395, 1.737742, 8.28702], [0.984057, 1.722267, 16.566521], [3.866903, 1.071766, 8.463998], [3.821565, 1.056291, 16.743499], [1.616079, 4.366267, 50.029054], [1.69542, 4.550284, 8.095003], [1.650082, 4.534809, 16.374504], [4.532929, 3.884308, 8.271982], [4.487591, 3.868833, 16.551483], [0.150115, 5.480197, 2.073173], [0.104777, 5.464722, 10.352674], [0.059439, 5.449247, 18.632175], [2.652647, 2.987013, 2.116374], [2.607309, 2.971538, 10.395875], [2.561971, 2.956063, 18.675376], [1.54693, 1.334264, 4.127157], [1.501592, 1.318789, 12.406658], [1.456254, 1.303314, 20.686159], [4.277208, 1.551379, 3.951743], [4.23187, 1.535904, 12.231244], [4.186532, 1.520429, 20.510745], [1.330454, 4.086146, 4.327758], [1.285116, 4.070671, 12.607259], [1.239778, 4.055196, 20.88676], [4.060732, 4.303261, 4.152343], [4.015394, 4.287786, 12.431844], [3.970056, 4.272311, 20.711345], [5.457547, 0.157327, 6.206328], [5.412209, 0.141852, 14.485829], [2.955015, 2.650512, 6.163126], [2.909677, 2.635037, 14.442627], [2.864339, 2.619562, 22.722128], [0.0, 0.0, 0.0], [5.607662, -0.015475, 8.279501], [5.562324, -0.03095, 16.559002], [2.781162, 2.811025, 8.279501], [2.735824, 2.79555, 16.559002], [5.630331, -0.007738, 4.13975], [5.584993, -0.023213, 12.419251], [5.539655, -0.038688, 20.698752], [2.803831, 2.818762, 4.13975], [2.758493, 2.803287, 12.419251], [2.713155, 2.787812, 20.698752], [2.789307, 5.602878, 2.149827], [2.743969, 5.587403, 10.429328], [2.698631, 5.571928, 18.708829], [0.054598, 2.851046, 2.101079], [0.00926, 2.835571, 10.38058], [-0.036078, 2.820096, 18.660081], [2.818354, 0.034646, 6.129673], [2.773016, 0.019171, 14.409174], [5.553063, 2.786479, 6.178422], [5.507725, 2.771004, 14.457923], [5.462387, 2.755529, 22.737424], [0.973979, 1.672687, 24.783806], [0.973979, 1.624399, 33.228398], [0.973979, 1.576111, 41.67299], [3.800479, 1.044557, 24.975747], [3.80048, 0.996269, 33.420339], [3.80048, 0.947981, 41.864931], [3.925159, 1.099185, 0.095971], [1.603161, 4.499187, 24.783806], [1.603162, 4.450899, 33.228398], [1.603161, 4.402611, 41.67299], [4.429662, 3.871057, 24.975747], [4.429662, 3.822769, 33.420339], [4.429662, 3.774481, 41.864931], [4.554341, 3.925685, 0.095971], [0.057954, -0.0667, 26.990924], [0.057954, -0.114988, 35.435516], [0.057954, -0.163276, 43.880108], [2.519186, 2.7598, 26.990924], [2.519187, 2.711512, 35.435516], [2.519187, 2.663224, 43.880108], [1.603161, 1.020413, 29.198043], [1.603161, 0.972125, 37.642635], [1.603161, 0.923837, 46.087227], [4.429662, 1.648543, 29.006101], [4.429662, 1.600255, 37.450693], [4.429662, 1.551967, 45.895285], [0.973979, 3.846913, 29.198043], [0.973979, 3.798625, 37.642635], [0.973979, 3.750337, 46.087227], [3.800479, 4.475043, 29.006101], [3.800479, 4.426755, 37.450693], [3.800479, 4.378467, 45.895285], [5.345686, -0.042556, 22.768628], [5.345687, -0.090844, 31.21322], [5.345687, -0.139132, 39.657812], [5.345687, -0.18742, 48.102404], [2.884454, 2.735656, 31.21322], [2.884454, 2.687368, 39.657812], [2.884454, 2.63908, 48.102404], [5.52832, -0.054628, 24.879776], [5.52832, -0.102916, 33.324368], [5.52832, -0.151204, 41.76896], [2.70182, 2.771872, 24.879776], [2.70182, 2.723584, 33.324368], [2.70182, 2.675296, 41.76896], [2.8265, 2.8265, -0.0], [5.52832, -0.078772, 29.102072], [5.52832, -0.12706, 37.546664], [5.52832, -0.175348, 45.991256], [2.70182, 2.747728, 29.102072], [2.70182, 2.69944, 37.546664], [2.70182, 2.651152, 45.991256], [2.64513, -0.0667, 26.990924], [2.64513, -0.114988, 35.435516], [2.64513, -0.163276, 43.880108], [5.585011, 2.7598, 26.990924], [-0.067989, 2.711512, 35.435516], [-0.067989, 2.663224, 43.880108], [2.758512, -0.042556, 22.768628], [2.758512, -0.090844, 31.21322], [2.758512, -0.139132, 39.657812], [2.758512, -0.18742, 48.102404], [5.47163, 2.735656, 31.21322], [5.47163, 2.687368, 39.657812], [5.47163, 2.63908, 48.102404]]}, "structure_after_relaxing_A": {"symbols": ["O", "O", "O", "O", "O", "O", "O", "O", "O", "O", "O", "O", "O", "O", "O", "O", "O", "O", "O", "O", "O", "O", "O", "O", "O", "O", "O", "O", "O", "O", "O", "O", "O", "Hf", "Hf", "Hf", "Hf", "Hf", "Hf", "Hf", "Hf", "Ti", "Ti", "Ti", "Pb", "Pb", "Pb", "Pb", "Pb", "Pb", "Pb", "Pb", "Pb", "Pb", "Pb", "O", "O", "O", "O", "O", "O", "O", "O", "O", "O", "O", "O", "O", "O", "O", "O", "O", "O", "O", "O", "O", "O", "O", "O", "O", "O", "O", "O", "O", "O", "O", "O", "O", "O", "O", "O", "O", "O", "O", "Hf", "Hf", "Hf", "Hf", "Hf", "Hf", "Hf", "Hf", "Hf", "Hf", "Hf", "Hf", "Hf", "Pb", "Pb", "Pb", "Pb", "Pb", "Pb", "Pb", "Pb", "Pb", "Pb", "Pb", "Pb", "Pb"], "cell": [[5.653, 0.0, 0.0], [0.0, 5.653, 0.0], [-0.12468, -0.199492, 50.213552]], "positions": [[1.070481, 1.742802, 0.007047], [1.029395, 1.737742, 8.28702], [0.985669, 1.722151, 16.566118], [3.866903, 1.071766, 8.463998], [3.822191, 1.052882, 16.741793], [1.591973, 4.357402, 50.054284], [1.69542, 4.550284, 8.095003], [1.652295, 4.533312, 16.386838], [4.532929, 3.884308, 8.271982], [4.489289, 3.868843, 16.558813], [0.136564, 5.502551, 2.064994], [0.104777, 5.464722, 10.352674], [0.058494, 5.459831, 18.644113], [2.649243, 2.975877, 2.125979], [2.607309, 2.971538, 10.395875], [2.571026, 2.936023, 18.683516], [1.549509, 1.327429, 4.134978], [1.501592, 1.318789, 12.406658], [1.478418, 1.281885, 20.709822], [4.280694, 1.563989, 3.961039], [4.23187, 1.535904, 12.231244], [4.206876, 1.526243, 20.544452], [1.31758, 4.082214, 4.317392], [1.285116, 4.070671, 12.607259], [1.227102, 4.027528, 20.882865], [4.047285, 4.312973, 4.149118], [4.015394, 4.287786, 12.431844], [3.961297, 4.281537, 20.712065], [5.458411, 0.15126, 6.204215], [5.412209, 0.141852, 14.485829], [2.946808, 2.660214, 6.163412], [2.909677, 2.635037, 14.442627], [2.868955, 2.633615, 22.731973], [-0.013115, -0.000805, -0.019745], [5.607662, -0.015475, 8.279501], [5.565297, -0.03116, 16.564525], [2.781162, 2.811025, 8.279501], [2.738836, 2.792995, 16.561723], [5.622477, -0.005351, 4.1339], [5.584993, -0.023213, 12.419251], [5.550533, -0.041748, 20.718297], [2.797039, 2.817845, 4.147067], [2.758493, 2.803287, 12.419251], [2.722897, 2.787986, 20.705743], [2.773282, 5.60199, 2.144211], [2.743969, 5.587403, 10.429328], [2.707769, 5.575139, 18.714384], [0.035924, 2.852925, 2.101678], [0.00926, 2.835571, 10.38058], [-0.029639, 2.820194, 18.671578], [2.813496, 0.029641, 6.128724], [2.773016, 0.019171, 14.409174], [5.553842, 2.786907, 6.17676], [5.507725, 2.771004, 14.457923], [5.485228, 2.760216, 22.754266], [0.965089, 1.690034, 24.837551], [0.973979, 1.624399, 33.228398], [0.983808, 1.569078, 41.71295], [3.799729, 1.039686, 25.011109], [3.80048, 0.996269, 33.420339], [3.81011, 0.952068, 41.881573], [3.9056, 1.09467, 0.163935], [1.614699, 4.505781, 24.70381], [1.603162, 4.450899, 33.228398], [1.608224, 4.402559, 41.64524], [4.451097, 3.856074, 24.866774], [4.429662, 3.822769, 33.420339], [4.442866, 3.763577, 41.835678], [4.55358, 3.911755, 0.015063], [0.037262, -0.193592, 26.984875], [0.057954, -0.114988, 35.435516], [0.039683, -0.271806, 43.878069], [2.543849, 2.886146, 26.967503], [2.519187, 2.711512, 35.435516], [2.538068, 2.774392, 43.882374], [1.596735, 1.027264, 29.133737], [1.603161, 0.972125, 37.642635], [1.60448, 0.91923, 46.008565], [4.421722, 1.64419, 28.967618], [4.429662, 1.600255, 37.450693], [4.419989, 1.547211, 45.844513], [0.973507, 3.849126, 29.227685], [0.973979, 3.798625, 37.642635], [0.980353, 3.760589, 46.139254], [3.79019, 4.48603, 29.046427], [3.800479, 4.426755, 37.450693], [3.800295, 4.375563, 45.971287], [5.381625, 0.079629, 22.79203], [5.353297, -0.044016, 31.209865], [5.345687, -0.139132, 39.657812], [5.36697, -0.043673, 48.094823], [2.875376, 2.687497, 31.205669], [2.884454, 2.687368, 39.657812], [2.847493, 2.497358, 48.112153], [5.533248, -0.049096, 24.880015], [5.52832, -0.102916, 33.324368], [5.531089, -0.153393, 41.76699], [2.708401, 2.771792, 24.838398], [2.70182, 2.723584, 33.324368], [2.706437, 2.675186, 41.77013], [2.811863, 2.830477, 0.023986], [5.525746, -0.079262, 29.100083], [5.52832, -0.12706, 37.546664], [5.52496, -0.17287, 45.984099], [2.70137, 2.751888, 29.086911], [2.70182, 2.69944, 37.546664], [2.697749, 2.649867, 45.998108], [2.653206, -0.112215, 26.992892], [2.64513, -0.114988, 35.435516], [2.651167, -0.209096, 43.893011], [5.584789, 2.808686, 26.961439], [-0.067989, 2.711512, 35.435516], [-0.07069, 2.702777, 43.866137], [2.749526, 0.009623, 22.715323], [2.751205, -0.065186, 31.202256], [2.758512, -0.139132, 39.657812], [2.739189, -0.135906, 48.083715], [5.470693, 2.715577, 31.211604], [5.47163, 2.687368, 39.657812], [5.468268, 2.594543, 48.11888]]}}, "run_times": ["r²SCAN relaxation of a strained layer in the DFT code, 4 runs (20 atoms): 36 to 376 s each on 16 vCPUs (AMD EPYC, Intel Xeon).", "r²SCAN bands and permittivity of a strained layer in the DFT code, 2 runs (20 atoms): 166 to 216 s each on 16 vCPUs (AMD EPYC, Intel Xeon).", "r²SCAN, HSE06, dielectric-dependent hybrid and spin–orbit levels of a strained layer in the DFT code, 2 runs (20 atoms): 235 to 483 s each on 16 vCPUs (Intel Xeon).", "r²SCAN relaxation of the superlattice (120 atoms): 270 s on 16 vCPUs (Intel Xeon)."]}